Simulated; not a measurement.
{"formula": "C4H8Li2O8", "space_group": "P-1", "property": "one free layer's structure and bands, and the energy to peel it off the crystal", "method": {"name": "r²SCAN+rVV10, with HSE06 for the gap that is marked so", "program": "dft", "known_error": "In our tests its exfoliation energies lay within the wide scatter of measurements for three crystals and 35% under the one measurement for a fourth, the gaps of 11 monolayers were on average a fifth narrower than tunnelling spectra give on a substrate (which itself narrows them), and the ionisation energies of three dichalcogenides were within 0.15 eV of the usual values on a substrate, so that with the narrow gaps their affinities came out 0.4 to 0.6 eV too large, while wide-gap BN's ionisation energy was 1.5 eV too small. Those tests were all without HSE06."}, "notes": ["Energies are for each Å² that the layer has in the crystal.", "The layers touch through hydrogen atoms and may be held by hydrogen bonds, which hold none of the crystals in our tests.", "Here k is in the reciprocal vectors of the layer's cell.", "The layer's values leave out spin–orbit coupling.", "The shortest contact between the crystal's layers is H–O.", "The layer was relaxed with about 14 Å of vacuum between its images, keeping its symmetry, and wasn't tested for distortions or unstable vibrations.", "The space group and the ground state are the bulk crystal's, as are the sizes of the errors in the later notes, though their warnings about the method hold for the layer too.", "The remaining notes are on the crystal's structure and ground state.", "The gap in r²SCAN+rVV10 is typically 20 to 30% too narrow, by our tests."], "caution": "Some of these results are doubtful; see the notes after them.", "values": {"exfoliation_energy_meV_per_Å2": null, "exfoliation_energy_without_relaxing_the_layer_meV_per_Å2": 124.8, "layer_band_gap_eV": null, "layer_spacing_in_the_crystal_Å": 8.64, "shortest_contact_between_layers_Å": 1.6}, "structure": {"free_layer": {"layer_group_in_its_standard_setting": "p-1", "cell": {"a": 6.526, "b": 6.305, "gamma": 91.57}, "columns": ["element", "x", "y", "height_Å"], "atoms": [["Li", 0.8747, 0.0928, -1.946], ["Li", 0.1307, 0.3789, -0.714], ["Li", 0.8693, 0.6211, 0.714], ["Li", 0.1253, 0.9072, 1.946], ["H", 0.4458, 0.993, -3.717], ["H", 0.1888, 0.7639, -3.323], ["H", 0.85, 0.4487, -3.137], ["H", 0.4559, 0.5088, -2.982], ["H", 0.0838, 0.4034, -2.978], ["H", 0.4456, 0.1127, -1.494], ["H", 0.537, 0.5882, -0.818], ["H", 0.615, 0.8216, -0.682], ["H", 0.385, 0.1784, 0.682], ["H", 0.463, 0.4118, 0.818], ["H", 0.5544, 0.8873, 1.494], ["H", 0.9162, 0.5966, 2.978], ["H", 0.544, 0.4912, 2.982], ["H", 0.15, 0.5513, 3.137], ["H", 0.8112, 0.2361, 3.323], ["H", 0.5542, 0.007, 3.717], ["C", 0.6783, 0.7695, -3.313], ["C", 0.4886, 0.8938, -2.869], ["C", 0.2985, 0.7506, -2.498], ["C", 0.18, 0.8301, -1.284], ["C", 0.82, 0.1699, 1.284], ["C", 0.7015, 0.2495, 2.498], ["C", 0.5114, 0.1062, 2.869], ["C", 0.3217, 0.2305, 3.313], ["O", 0.6488, 0.5855, -3.793], ["O", 0.8476, 0.8602, -3.151], ["O", 0.9494, 0.3636, -2.639], ["O", 0.3445, 0.5324, -2.306], ["O", 0.5613, 0.0317, -1.811], ["O", 0.1522, 0.0275, -1.254], ["O", 0.1157, 0.6963, -0.446], ["O", 0.6226, 0.6821, -0.269], ["O", 0.3774, 0.3179, 0.269], ["O", 0.8843, 0.3037, 0.446], ["O", 0.8478, 0.9725, 1.254], ["O", 0.4387, 0.9683, 1.811], ["O", 0.6555, 0.4676, 2.306], ["O", 0.0506, 0.6364, 2.639], ["O", 0.1524, 0.1398, 3.151], ["O", 0.3512, 0.4145, 3.793]], "relaxed_in": "r²SCAN+rVV10"}, "bulk_crystal": {"cell": {"a": 6.07, "b": 7.18, "c": 8.918, "alpha": 103.93, "beta": 91.16, "gamma": 100.55}, "sites": [["Li", "2i", 0.1472, 0.3957, 0.395], ["Li", "2i", 0.1608, 0.0025, 0.7727], ["H", "2i", 0.0984, 0.2337, 0.1085], ["H", "2i", 0.1371, 0.7062, 0.8523], ["H", "2i", 0.1344, 0.5829, 0.1282], ["H", "2i", 0.2226, 0.1633, 0.5191], ["H", "2i", 0.2565, 0.9187, 0.1267], ["H", "2i", 0.4497, 0.3071, 0.5526], ["H", "2i", 0.4684, 0.4872, 0.1985], ["H", "2i", 0.4582, 0.0728, 0.3495], ["C", "2i", 0.1028, 0.7469, 0.3566], ["C", "2i", 0.2496, 0.6754, 0.2253], ["C", "2i", 0.3807, 0.8447, 0.1669], ["C", "2i", 0.4948, 0.2369, 0.9741], ["O", "2i", 0.0096, 0.1282, 0.6586], ["O", "2i", 0.0128, 0.7554, 0.812], ["O", "2i", 0.1002, 0.6702, 0.4693], ["O", "2i", 0.2851, 0.1837, 0.9679], ["O", "2i", 0.3381, 0.2349, 0.4668], ["O", "2i", 0.3872, 0.5641, 0.2811], ["O", "2i", 0.3858, 0.6446, 0.9132], ["O", "2i", 0.4654, 0.0236, 0.7185]], "relaxed_in": "r²SCAN+rVV10", "starting_structure": "a measured one from the Crystallography Open Database"}}, "ground_state": {"method": "r²SCAN+rVV10", "program": "dft", "energy_above_hull_meV_per_atom": 91, "magnetic_order": "none"}, "notes_on_the_results": {"notes": ["As the free layer relaxes it breaks or forms bonds (Li–O goes from 3.62 to 2.29 Å), so it's no longer the crystal's layer. The state of the free layer is in doubt, since its cell was still changing at our limit on its steps. So the relaxed layer's figures are unreliable, and none is given as a value. Its structure is given as its runs left it.", "The layer changes its shape when it's freed, with atoms moving by up to 2.4 Å.", "The layer's gap comes out indirect, with its valence top at a point near k = (0.17, 0.08) and its conduction bottom at k = (0.5, −0.5), but by under 0.1 eV, too little for the method to settle.", "In HSE06, by the DFT code, at the same positions and without spin–orbit coupling, the layer's gap is 6.49 eV, direct or nearly so. The crystal's gap in HSE06 is 6.45 eV."]}, "run_times": {"this_property": ["r²SCAN+rVV10 single point, 15 runs (44 atoms): from 9 s to 16 s (both of those: 4×4×4 k-mesh) on 16 vCPUs (AMD EPYC), summing to 2.9 min.", "r²SCAN+rVV10 relaxation in a fixed cell, 16 runs (44 atoms): from 21 s (4×4×4 k-mesh, 10 steps) to 53 s (16 k-points, cell with vacuum, 18 steps) on 16 vCPUs (AMD EPYC), summing to 9.1 min.", "r²SCAN+rVV10 single point with band energies, 2 runs (44 atoms, 16 k-points, cell with vacuum): 25 s (bands at 46 k-points) and 41 s (bands at 67 k-points) on 16 vCPUs (AMD EPYC).", "HSE06 single point with band energies (44 atoms, 9 k-points, bands at 3 k-points, cell with vacuum): 33 s on 32 vCPUs (AMD EPYC).", "HSE06 single point with band energies (44 atoms, 18 k-points, bands at 3 k-points): 28 s on 16 vCPUs (AMD EPYC).", "Together these used 3.9 vCPU-hours."]}}